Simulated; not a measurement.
{"formula": "VPdSi", "space_group": "Pnma", "property": "magnetic ground state among collinear orders", "method": {"name": "r²SCAN", "program": "dft", "known_error": "On metals of V to Ni other than oxides and halides in our tests, it told rightly whether a magnet has a net moment or is an antiferromagnet in 82 of 96, made strong magnets' net moments 14% too large on average, and gave moments to 13 of 22 that have no magnetic order. Its competing phases and elements may have used any of our builds. Put on one zero, their energies agreed within 0.13 meV per atom in nine of ten, but about one magnetic run in fifty ended in another state."}, "notes": ["The moments are spins alone, and a site's is that within a sphere whose radius is about 0.4 of its atom's shortest bond.", "Plain r²SCAN's moments in the antiferromagnetic metals that we tested were about right where the measured ones are large, but 1 to 2 μB too high where those are about 2 μB or less. Plain r²SCAN also gives moments, small or large, to many metals that have no magnetic order.", "r²SCAN's large moments on V made several metals' volumes over 5% too large in our tests."], "caution": "Some of these results are doubtful; see the notes after them.", "structure": {"cell": {"a": 6.151, "b": 3.821, "c": 7.269}, "sites": [["V", "4c", 0.0294, 0.25, 0.1755], ["Pd", "4c", 0.1489, 0.25, 0.5629], ["Si", "4c", 0.2554, 0.25, 0.8752]], "relaxed_in": "r²SCAN", "starting_structure": "a calculated one from the Alexandria database"}, "values": {"magnetic_order": "antiferromagnetic", "kind_of_order_is_decided_in_this_method": true, "net_moment_μB_per_formula_unit": 0.0, "site_moments_μB": {"V": [1.9, -1.9]}, "list_of_orders": [{"order": "the ground state's order (spins opposed in all of the V–V pairs at 3.21 Å and all at 3.26 Å)", "energy_meV_per_magnetic_atom": -163}, {"order": "spins opposed in all of the V–V pairs at 3.21 Å and none at 3.26 Å", "energy_meV_per_magnetic_atom": -117}, {"order": "spins opposed in half of the V–V pairs at 3.21 Å and all at 3.26 Å", "energy_meV_per_magnetic_atom": -67}, {"order": "spins opposed in none of the V–V pairs at 3.21 Å and all at 3.26 Å", "energy_meV_per_magnetic_atom": -51}, {"order": "parallel spins (1.1 μB on V)", "energy_meV_per_magnetic_atom": 0}]}, "ground_state": {"method": "r²SCAN", "program": "dft", "energy_above_hull_meV_per_atom": 56}, "notes_on_the_results": {"notes": ["By their coarse meshes of k-points, the list's energies can be several meV off.", "Spins are opposed in all of the V–V pairs at 3.21 Å and in all at 3.26 Å. The spins form alternating (101) layers, 1.6 to 3.0 Å apart.", "This is the lowest state found from 22 collinear starts. The list's distances and energies, per V, are from rougher runs with fewer k-points, on one structure close to the final one. With the two compared states relaxed and with the full k-points, this state lies 139 meV per V below parallel spins. The list leaves out further states, from −49 up."]}}